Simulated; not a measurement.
{"formula": "ScSnF7", "space_group": "P2_1/c", "property": "refractive index and optical absorption", "method": {"name": "r²SCAN by independent particles, moved to HSE06's gap, without excitons, local fields, phonons or spin–orbit coupling", "program": "dft", "known_error": "In our tests on 54 crystals with direct gaps over 1.2 eV, it missed the refractive index measured below the gap by 3% on average, while Abbe numbers were about a quarter too high, and absorption near the edge was often only half the measured."}, "notes": ["The onsets rest on HSE06's gap, which is too narrow in such halides, and leave out excitons, which lower a real edge and so take back part of that error. In our tests on five, that gap lay from 1.5 eV under the measured edge of absorption to 0.3 above it.", "The remaining notes are on the crystal's structure and ground state.", "The gap of a halide in r²SCAN is typically 25 to 35% too narrow, by our tests."], "values": {"refractive_index_at_long_wavelengths": 1.5, "electronic_permittivity": 2.26, "refractive_index_at_589_nm": 1.51, "refractive_index_at_589_nm_by_polarisation": {"nearly perpendicular to the ab plane": 1.51, "along b": 1.51, "at 6° from a": 1.52}, "birefringence_at_long_wavelengths": 0.012, "birefringence_at_589_nm": 0.012, "abbe_number": 74, "onset_of_direct_absorption_at_1_per_μm_eV": 7.75, "onset_above_band_gap_eV": 0.08, "onset_of_direct_absorption_at_10_per_μm_eV": 8.15, "direct_absorption_at_589_nm_per_μm": 0, "efficiency_of_an_ideal_solar_cell_0.5_μm_thick_by_direct_absorption_percent": 0.0}, "structure": {"cell": {"a": 8.481, "b": 5.375, "c": 11.512, "beta": 116.64}, "sites": [["Sc", "4e", 0.1828, 0.2412, 0.266], ["Sn", "4e", 0.2701, 0.7391, 0.0436], ["F", "4e", 0.0129, 0.7471, 0.9451], ["F", "4e", 0.0255, 0.5753, 0.7352], ["F", "4e", 0.254, 0.5302, 0.1801], ["F", "4e", 0.2731, 0.0211, 0.1539], ["F", "4e", 0.2647, 0.0735, 0.4502], ["F", "4e", 0.2942, 0.546, 0.4152], ["F", "4e", 0.4732, 0.2148, 0.3615]], "relaxed_in": "r²SCAN", "starting_structure": "a guess, made by putting other elements into another crystal's structure, and relaxing or resizing it with learned potentials"}, "ground_state": {"method": "r²SCAN", "program": "dft", "energy_above_hull_meV_per_atom": 0, "magnetic_order": "none"}, "notes_on_the_results": {"notes": ["Every transition is moved up by 1.46 eV, which makes the least direct gap 7.68 eV, as in HSE06. That is also its band gap.", "The transition across r²SCAN's least direct gap, at Γ, is weak: its Kane energy 2|p|²/m is 0.18 eV, as a mean over polarisations. That is summed over the 2 transitions within about 0.03 eV of the lowest. The first transition at that point whose mean Kane energy is 1 eV or more lies 0.39 eV higher.", "Some polarisation reaches 1 per μm at 7.72 eV, and at 8.04 eV all of them do, a spread of 0.32 eV. The first polarisation lies at 40° from c and the last at 10° from a, 86° apart.", "Up to 15 eV, the mean ε₂, smoothed by 0.1 eV, has peaks of 3.2 at 11.4 eV and 1.2 at 13.2 eV."]}, "run_times": {"this_property": ["HSE06 single point with band energies (36 atoms, 12 k-points, bands at 7 k-points): 24 s on 16 vCPUs (AMD EPYC).", "r²SCAN single point with independent-particle optics (36 atoms, 36 k-points, 18-point k-mesh for the optics, 278 bands, k·p interpolation between the k-points): 32 s on 16 vCPUs (AMD EPYC).", "r²SCAN single point with independent-particle optics (36 atoms, 36 k-points, 1 k-point for the optics, 92 empty bands): 15 s on 16 vCPUs (AMD EPYC).", "Together these used 19 vCPU-minutes."]}}